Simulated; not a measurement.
{"formula": "Zn2InSbO6", "space_group": "R3", "property": "surface energy and band edges", "of": {"face": "(0 1 -1 2)", "terminations": ["O, with O at 0.18 Å and 2 Zn at 0.36 Å beneath it as cut", "2 O, with InSb at 0.40 Å beneath it as cut"]}, "method": {"name": "r²SCAN on a slab", "program": "dft"}, "notes": ["The cut breaks 6.8 Zn–O (1.98 to 2.00 Å), 3.4 In–O (2.12 Å) and 3.4 Sb–O (1.98 Å) bonds per nm², for the two new faces together.", "The slab's two sides differ, so its energy and stress are their means, and any pair of numbers is in the order of the terminations.", "The slab is bare and stoichiometric. A learned potential (PET-OMat) chose its cut.", "The values leave out spin–orbit coupling.", "The remaining notes are on the crystal's structure and ground state.", "The gap of an oxide of Zn, Cd, In or tetravalent Sn in r²SCAN is often half the real one."], "caution": "Some of these results are doubtful; see the notes after them.", "structure": {"cell": {"a": 5.281, "c": 14.074}, "sites": [["Zn", "3a", 0, 0, 0], ["Zn", "3a", 0, 0, 0.4951], ["In", "3a", 0, 0, 0.218], ["Sb", "3a", 0, 0, 0.7113], ["O", "9b", 0.0022, 0.7089, 0.6197], ["O", "9b", 0.0271, 0.339, 0.7808]], "relaxed_in": "r²SCAN", "starting_structure": "a calculated one, made by putting other elements into a structure from the Materials Project or the Crystallography Open Database and relaxing it with the learned potential PET-OMat", "slab": {"atoms": 50, "thickness_A": 19.2, "surface_cell": {"a": 5.28, "b": 5.6, "gamma": 90.0}}}, "values": {"mean_surface_energy_J_per_m2": null, "ionisation_energy_eV": null, "electron_affinity_eV": null}, "ground_state": {"method": "r²SCAN", "program": "dft", "energy_above_hull_meV_per_atom": 13, "magnetic_order": "none"}, "notes_on_the_results": {"notes": ["As cut, the slab has an electric field inside, from a polar cut or from charge that passes between its sides, and it wasn't relaxed. Another termination of this face needn't have one. Such a field tilts a slab's levels, and makes its energy depend on its thickness. So its figures are unreliable, and none is given as a value."], "on_the_method": {"known_error": "None applies, since it gives no value."}}, "run_times": {"this_property": ["The learned potential PET-OMat, first guess at the structure, which DFT may not use (10 atoms): 8 s on 4 vCPUs (AMD EPYC).", "The learned potential PET-OMat, screening and relaxations of candidate slabs, 5 runs (at most 128 atoms): from 1.9 min (1 face) to 7.7 min (14 faces) on 16 vCPUs (AMD EPYC), summing to 17 min.", "r²SCAN single point, 26 runs: from 11 s (20 atoms, 72 k-points) to 6.5 min (100 atoms, 60 k-points, cell with vacuum) on 16 vCPUs (AMD EPYC), summing to 42 min.", "r²SCAN single point, 6 runs: from 15 s (10 atoms, 96 k-points) to 31 s (40 atoms, 6 k-points, cell with vacuum) on 4 vCPUs (AMD EPYC), summing to 1.9 min.", "r²SCAN single point, 5 runs: from 9 s (10 atoms, 120 k-points) to 2.5 min (80 atoms, 12 k-points, cell with vacuum) on 4 vCPUs, summing to 5.0 min.", "r²SCAN relaxation in a fixed cell, 5 runs (cell with vacuum): from 28 s (60 atoms, 6 k-points, 5 steps) to 3.3 min (100 atoms, 28 k-points, 4 steps) on 16 vCPUs (AMD EPYC), summing to 9.4 min.", "HSE06 single point with band energies (10 atoms, 98 k-points, bands at 2 k-points): 29 s on 16 vCPUs (AMD EPYC).", "r²SCAN single point with band energies, 2 runs (10 atoms, bands at 1 k-point): 8 s (98 k-points) and 8 s (4×4×4 k-mesh) on 4 vCPUs (AMD EPYC).", "r²SCAN single point with band energies, 2 runs (12 k-points, cell with vacuum): 76 s (60 atoms, bands at 29 k-points) and 3.1 min (120 atoms, bands at 17 k-points) on 16 vCPUs (AMD EPYC).", "HSE06 single point, 3 runs (cell with vacuum): from 50 s (40 atoms, 6 k-points) to 4.8 min (80 atoms, 6 k-points) on 16 vCPUs (AMD EPYC), summing to 9.6 min.", "r²SCAN relaxation in a fixed cell (80 atoms, 6 k-points, cell with vacuum, 5 steps): 5 s on one H100 GPU.", "r²SCAN relaxation in a fixed cell (40 atoms, 9 k-points, cell with vacuum, 5 steps): 75 s on 4 vCPUs (AMD EPYC).", "Together these used 23 vCPU-hours and 5 s of an H100.", "These runs were for 7 cuts of its faces together."]}}